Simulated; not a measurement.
{"formula": "CdAsP", "space_group": "I2_12_12_1", "property": "point defect", "of": {"defect": "Ge on P's site"}, "method": {"name": "r²SCAN supercell at one k-point, searched from several starting structures in PBEsol, corrected for its size, and set against HSE06's band edges", "program": "VASP 6.6.1, with our DFT code for the band edges and the permittivity, and pydefect 0.10.1 for the correction", "known_error": "Twenty-four acceptors' levels were 0.26 eV from measured ones on average, and mostly too deep; formation energies were 0.5 eV off for Schottky and Frenkel pairs, nearly all in halides, and a like calculation of neutral oxygen vacancies was 0.8 eV off."}, "notes": ["Charges from +3 to −1 were calculated, in a supercell of 48 atoms whose images lie 11.2 Å apart. There, at one mean-value k-point, away from Γ, VASP relaxed 16 defect structures with PBEsol, and then, with r²SCAN, the best at each charge that the defect held. A relaxation stops, often at its first step in the second functional, once it is predicted to gain under 4 meV more in the first or 8 meV in the second, and that gain is counted. One that runs out of steps may have up to 50 meV left. The size correction (after Kumagai and Oba) uses a static permittivity of 13.0 to 17.0 by axis."], "caution": "Some of these results are doubtful; see the notes after them.", "values": {"host_band_gap_eV": 1.15, "stable_charges": null, "transition_levels": [{"charges": "+1/-1", "above_valence_band_eV": null, "below_conduction_band_eV": null}], "formation_energy_with_fermi_level_at_valence_band_top_eV": {"+2": 1.42, "+1": 1.08, "0": 1.45, "-1": 1.62}, "formation_energy_with_fermi_level_in_mid_gap_eV": 1.04, "growth_for_these_energies": {"favours_the_defect": "most", "chemical_potentials_from_elements_at_0_K_eV": {"Ge": -0.16, "P": -0.19}, "in_equilibrium_with": ["the phases into which the crystal would decompose, in its place", "solid CdAs₂ from the Materials Project", "solid CdP₂ from the Materials Project", "solid Cd₃As₂ from the Materials Project", "solid CdGeAs₂ from the Materials Project"]}, "capture_of_a_carrier": {"charge_before": 0, "captures": "electron", "zero_phonon_line_eV": 0.99, "relaxation_energy_eV": 0.18, "mean_phonon_energy_meV": 18, "huang_rhys_factor": null, "classical_barrier_to_nonradiative_capture_eV": null, "emission_peak_if_radiative_eV": 0.81, "emission_width_at_300_K_eV": 0.23}}, "structure": {"cell": {"a": 4.594, "b": 7.627, "c": 8.175}, "sites": [["Cd", "4a", 0.1351, 0, 0.25], ["As", "4b", 0.25, 0.5579, 0], ["P", "4c", 0, 0.25, 0.6711]], "relaxed_in": "r²SCAN", "starting_structure": "a calculated one from the Materials Project"}, "ground_state": {"method": "r²SCAN", "program": "our DFT code", "energy_above_hull_meV_per_atom": 30, "magnetic_order": "none"}, "notes_on_the_results": {"notes": ["Aligned by the mean electrostatic potential, HSE06's valence-band top lies 0.20 eV below r²SCAN's, and its conduction-band bottom 0.12 eV above r²SCAN's, whose gap is 0.83 eV with the supercell's settings. Unless it is said below, a deep level stays put while those edges move, so its depth changes by that edge's shift.", "At a charge of −1, it has 2 As at 2.46 Å and 2 Cd at 2.58 Å, where P had 2 As at 2.33 Å and 2 Cd at 2.62 Å. At a charge of +1, it has 2 As at 2.41 Å and 1 Cd at 2.61 Å, where P had 2 As at 2.33 Å and 2 Cd at 2.62 Å (of which 1 Cd is now 3.53 Å away), and lies 0.6 Å off the site.", "At a charge of +3 it or the atoms near it can rearrange, but the best such structure that was found seems to miss being stable by 0.78 eV (which isn't settled) where it comes nearest: it has 3 As at 2.45 to 2.96 Å, 1 P at 2.50 Å and 1 Cd at 2.70 Å, where P had 2 As at 2.33 Å and 2 Cd at 2.62 Å (of which 1 Cd is now 3.79 Å away), and lies 1.0 Å off the site.", "These energies put the crystal 30 meV per atom above its competing phases of other formulas, which is within the functional's error, so it is taken as level with them, which narrows the chemical potentials' range or fixes them.", "At a charge of 0 the defect can capture an electron from the conduction-band bottom, which frees 0.99 eV. The atoms then move, by 2.8 amu^½ Å in mass-weighted distance, and give 0.18 eV to phonons, so the emission peaks at 0.81 eV. Of that relaxation, 0.05 eV is the correction for the cell's size, mostly for the ions' polarisation beyond it. The motion and its forces are only those within the cell. By the forces that set off that motion, the phonons' mean energy is 18 meV. That makes the band 0.14 eV wide at half its height in the cold, and 0.23 eV at 300 K. The classical barrier to capture and the Huang–Rhys factor are too sensitive to the small forces that were left on the initial structure to be given. Any error in HSE06's gap passes into these energies. This capture is at the level (0/−1), 0.16 eV above the valence-band top and 0.99 eV below the conduction-band bottom. That isn't among the levels above, since the state at a charge of 0 seems to miss being stable by 0.10 eV (which isn't settled) where it comes nearest. In that state, with one unpaired electron and 32% of the atoms' spin on one Ge, it has 2 As at 2.45 to 2.50 Å and 2 Cd at 2.65 to 2.72 Å, where P had 2 As at 2.33 Å and 2 Cd at 2.62 Å. Stiff modes rule the phonons' mean energy, so a Huang–Rhys factor made from it would be a lower bound. In our tests in GaN, this method's emission peaks were 0.15 to 0.9 eV too low.", "This method gives each carrier all of its band edge's move from r²SCAN to HSE06, or none of it, though a carrier may really take a part. Carriers in a wide orbital are given all of it, which raises the calculated state by 0.4 eV at a charge of +3, 0.2 eV at +2 and 0.2 eV at 0, and may be too much. So the energy at a charge of +3 turns on that, and isn't settled. That leaves the list of stable charges and the level (+1/−1) unsettled.", "These numbers aren't settled, and are only for information. The charges that came out stable are +1 and −1. With the Fermi level at the valence-band top, the formation energy came out at 1.87 eV at a charge of +3. Counted from the valence-band top, the runs put the level (+1/−1) at 0.27 eV.", "At a charge of +2, where it isn't stable, the last carriers may be the band's own, which only so small a cell holds near the defect. Only the nearest neighbours are listed, so longer bonds may be left out.", "The remaining notes are on the crystal's structure and ground state.", "At its size, the gap in r²SCAN is typically 20 to 40% too narrow, by our tests, and can be under half the real one."]}, "run_times": {"this_property": ["Our DFT code, r²SCAN single point (6 atoms, 75 k-points): 4 s on 4 vCPUs (AMD EPYC 9R45).", "Our DFT code, HSE06 single point with band energies (6 atoms, 144 k-points, bands at 2 k-points): 67 s on 16 vCPUs (Intel Xeon).", "Our DFT code, r²SCAN single point with band energies (6 atoms, 144 k-points, bands at 4 k-points): 5 s on 4 vCPUs (AMD EPYC).", "Our DFT code, r²SCAN DFPT Γ-point phonons, permittivity and Born charges with their ground state (6 atoms, 160 k-points, 640-point k-mesh for the density and further k-points of its own for the field's response): 50 s on 16 vCPUs (AMD EPYC).", "pydefect, finite-size charge corrections, 20 runs: 2 to 3 s each on 4 vCPUs (AMD EPYC), summing to 50 s.", "Its runs, timed or not, include those on the perfect crystal, and any on an element, but not those behind its hull of competing phases."]}}